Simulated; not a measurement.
{"formula": "Ba2HfIrO6", "space_group": "Fm-3m", "property": "orbital make-up of the electronic states", "method": {"name": "r²SCAN, with Löwdin's projections of the states", "program": "our DFT code", "known_error": "In our tests on 61 crystals, our DFT code and VASP agreed within 0.05 eV on a centre and 1 point on a share nine times in ten, but another choice of orbitals often changes a share by 10 to 60% of itself, and typically moves a centre by 0.1 eV, or by 0.3 for an early metal's d and 0.7 for a metal's p."}, "notes": ["Our DFT code projects the states on free atoms' orbitals, made orthogonal by Löwdin's method, and our own script averages over energy, so counts and shares are approximate.", "A shell's centre is the mean energy of the middle 80% of its filled states, over all its element's atoms, and its marks are the means around their 10% and 90% points. Its count includes its share of the bonds, so a formally empty shell has one too.", "What a shell has below the lowest energy that is counted, as in the 2s bands of N, O and F, is left out, so its count can be short.", "Energies are from the Fermi level, and states are counted down to −12 eV, or −17 for Ba 5p. A shell may have gaps between its marks, so its centre is a mean and needn't be a level. Weight in a distant band can pull a mark far out, and the centre too.", "Densities of states are of both spins, and are converged to about 5%, except beside narrow peaks and in dips. Those at the Fermi level are averaged over about 0.1 eV, so beside a steep edge they take in its tail.", "The rest of the states lies in shells that aren't named, such as most elements' outer s, or in no orbital, as between the atoms. Most metals' empty p shells aren't projected on, so their neighbours' counts and shares take in part of that weight.", "The empty d shell of Ba is projected on for the shares, and not for the counts.", "The d shell of Ba is wide enough to take in part of the neighbours' states, so its weight at the Fermi level can be too high.", "These states are calculated without spin–orbit coupling, which would split Ba 5p, Hf 5d and Ir 5d.", "The remaining notes are on the crystal's structure and ground state.", "Without a U, r²SCAN can turn an insulating oxide or halide with moments into a metal.", "The magnetic orders were compared without spin–orbit coupling, which is strong on Ir, and can change which is lowest.", "r²SCAN can give a metal moments that are too large, or that the real one lacks, and can choose the wrong order."], "caution": "The crystal's structure or ground state is in some doubt; see the notes after the results.", "structure": {"cell": {"a": 8.179}, "sites": [["Ba", "8c", 0.25, 0.25, 0.25], ["Hf", "4a", 0, 0, 0], ["Ir", "4b", 0.5, 0.5, 0.5], ["O", "24e", 0.2533, 0, 0]], "relaxed_in": "r²SCAN", "starting_structure": "a calculated one from the Alexandria database"}, "values": {"filled_shells": {"Ba 5p": {"electrons_per_atom": 5.9, "centre_eV": -11.97, "lower_mark_eV": -12.3, "upper_mark_eV": -10.4}, "Hf 5d": {"electrons_per_atom": 1.9, "centre_eV": -4.51, "lower_mark_eV": -6.8, "upper_mark_eV": -1.7}, "Ir 5d": {"electrons_per_atom": 6.7, "centre_eV": -3.56, "lower_mark_eV": -6.6, "upper_mark_eV": -0.3}, "O 2p": {"electrons_per_atom": 5.0, "centre_eV": -3.82, "lower_mark_eV": -6.3, "upper_mark_eV": -1.8}}, "states_at_the_fermi_level_per_eV_per_atom": 0.36, "mean_states_per_eV_per_atom_in_ranges_from_the_fermi_level": {"−1.5 to 0 eV": 0.33, "−0.3 to 0 eV": 0.44, "0 to 0.3 eV": 0.3, "0 to 1.5 eV": 0.067}, "shares_at_the_fermi_level_percent": {"Ir 5d": 57, "O 2p": 37, "Ba 5d": 3, "Hf 5d": 1, "the rest": 2}, "states_at_the_fermi_level_per_eV_per_atom_of_its_element": {"Ba 5d": 0.053, "Hf 5d": 0.036, "Ir 5d": 2.07, "O 2p": 0.23}}, "ground_state": {"method": "r²SCAN", "program": "our DFT code", "energy_above_hull_meV_per_atom": 11, "magnetic_order": "ferromagnetic"}, "notes_on_the_results": {"notes": ["Within 1.5 eV of the Fermi level the density of states, per eV and atom and averaged over about 0.1 eV, is highest (0.54) at −0.55 eV. It stays above half of that from −0.93 to +0.23 eV. Within 1.5 eV of the Fermi level it is lowest (0.000) at +1.45 eV.", "The remaining notes are on the crystal's structure and ground state.", "The Ir ions lie on a symmetry axis and, by a rough count from the net moment, may have their d level partly filled. Uniform strains that split it led to no clearly lower state, but no run started from a Jahn–Teller distortion that alternates from ion to ion. So r²SCAN could have missed a gap that needs such a distortion, or an order of the orbitals or charges.", "Spin–orbit coupling takes the ground state's largest spin moment from 0.45 to 0.25 μB."]}, "run_times": {"this_property": ["Our DFT code, r²SCAN single point with density of states, 2 runs (10 atoms, 8×8×8 k-mesh, 14×14×14 k-mesh for the density of states, spin-polarised): 17 to 22 s each on 16 vCPUs (AMD EPYC).", "Of these, the runs added for the analysis of the shells (methods run: r²SCAN) used 4.5 vCPU-minutes.", "Of these, the runs added for the analysis of the Fermi level (methods run: r²SCAN) used 5.9 vCPU-minutes.", "A calculation may also rest on runs that weren't added for it."]}}